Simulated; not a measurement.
{"formula": "InSb2Se4Br", "space_group": "C2/m", "property": "relaxed structure and ground state", "method": {"name": "vdW-DF2", "program": "VASP 6.6.1", "in_general": "The crystal is relaxed with density functional theory in VASP, a plane-wave PAW code, using vdW-DF2, a nonlocal van der Waals functional, with spin. DFT starts from a learned potential's guess (PET-MAD or PET-OMat) where that lies near the starting structure, and from the starting structure too where the guess goes far. A few collinear magnetic orders are tried wherever a moment survives, and the relaxation keeps the starting symmetry unless such an order lowers it. All this is at 0 K, for perfectly ordered crystals, without zero-point energy, spin–orbit coupling or a Hubbard U. VASP gives the energies, forces and stresses, and our own optimiser moves the atoms and the cell, with the stress corrected for the finite cutoff."}, "structure": {"cell": {"a": 21.891, "b": 4.218, "c": 12.591, "beta": 118.41}, "sites": [["In", "4i", 0.1642, 0, 0.4416], ["Sb", "4i", 0.2019, 0, 0.0864], ["Sb", "4i", 0.4541, 0, 0.2236], ["Se", "4i", 0.0383, 0, 0.2194], ["Se", "4i", 0.1811, 0, 0.8571], ["Se", "4i", 0.2882, 0, 0.6538], ["Se", "4i", 0.4018, 0, 0.9791], ["Br", "4i", 0.3961, 0, 0.4659]], "relaxed_in": "vdW-DF2", "starting_structure": "a measured one from the Crystallography Open Database", "before_relaxation": {"space_group": "C2/m", "cell": {"a": 20.772, "b": 4.002, "c": 11.939, "beta": 118.14}, "sites": [["In", "4i", 0.1627, 0, 0.44], ["Sb", "4i", 0.2023, 0, 0.092], ["Sb", "4i", 0.4529, 0, 0.2226], ["Se", "4i", 0.0384, 0, 0.2147], ["Se", "4i", 0.1798, 0, 0.859], ["Se", "4i", 0.2879, 0, 0.6554], ["Se", "4i", 0.4028, 0, 0.9772], ["Br", "4i", 0.3956, 0, 0.4654]]}}, "values": {"volume_Å3_per_atom": 31.96, "density_g_per_cm3": 4.9, "formation_energy_eV_per_atom": -0.396, "band_gap_eV": 0.92, "least_direct_gap_eV": 1.0, "magnetic_order": "none"}, "measured": ["Measured at an unlisted temperature: a = 20.772 Å, b = 4.002 Å, c = 11.939 Å and β = 118.14° (Wang and Hwu, Chemistry of Materials, 2007; COD 4001461). The relaxed volume is 16.8% larger. In the measured cell, the relaxed fractional coordinates put every atom within 0.07 Å of its measured place."], "notes_on_the_results": {"notes": ["Relaxed InSb₂Se₄Br: space group C2/m, 16 atoms in the primitive cell, 31.96 Å³ per atom, 4.90 g/cm³", "Neighbours: In has 4 Se (1 at 2.76, 1 at 2.84 and 2 at 2.86 Å) and 2 Br at 3.00 Å [InSe₄Br₂ octahedron, angles 88 to 95°]. Sb1 has 5 Se (1 at 2.70, 2 at 2.92 and 2 at 3.13 Å) [SbSe₅ square pyramid]. Sb2 has 5 Se (1 at 2.73, 2 at 2.82 and 2 at 3.37 Å). Se1 has 2 Sb at 2.82 Å and 1 In at 2.84 Å. Se2 has 5 Sb (1 at 2.70, 2 at 3.13 and 2 at 3.37 Å). Se3 has 3 In (1 at 2.76 and 2 at 2.86 Å). Se4 has 3 Sb (1 at 2.73 and 2 at 2.92 Å). Br has 2 In at 3.00 Å (89° apart). The shortest Sb–Br distance is 3.72 Å and In–In 3.93 Å.", "The strongest bonds, judged by their lengths, form layers, and the shortest contact between those is Se–Se at 3.64 Å.", "Formation energy: −0.396 eV per atom, from tetragonal In (space group I4/mmm), rhombohedral Sb (space group R-3m), trigonal Se (space group P3_121) and solid Br₂ (space group Cmce).", "Magnetism: no moments survive from a start with parallel spins.", "Band gap (vdW-DF2): 0.92 eV, indirect, from a point near k = (0.37, 0, 0.17) to a point near k = (0.63, 0, −0.55). At their nearest, the two edges' k-points lie 0.21 Å⁻¹ apart. The least direct gap is 1.00 eV, at a point near k = (0.5, 0, −0.58). Here k is in the reciprocal axes of the conventional cell."]}, "run_times": {"this_calculation": ["VASP, vdW-DF2 single point (16 atoms, 12 k-points, spin-polarised, light settings): 71 s on 32 vCPUs (AMD EPYC).", "The learned potential PET-OMat, finite-difference Hessian to precondition DFT's relaxation, 2 runs (16 atoms): 9 to 10 s each on 4 vCPUs (AMD EPYC).", "VASP, vdW-DF2 relaxation, 2 runs (16 atoms): 6.2 min (48 k-points, 3 steps) and 7.4 min (12 k-points, 7 steps) on 32 vCPUs (AMD EPYC).", "VASP, vdW-DF2 single point with band energies (16 atoms, 48 k-points, bands at 174 k-points): 18 min on 32 vCPUs (AMD EPYC).", "Together these used 18 vCPU-hours."]}}